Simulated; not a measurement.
{"formula": "C6H12N2O4Pd", "space_group": "P-1", "property": "orbital make-up of the electronic states", "method": {"name": "r²SCAN+rVV10, with Löwdin's projections of the states", "program": "our DFT code", "known_error": "In our tests on 61 crystals, our DFT code and VASP agreed within 0.05 eV on a centre and 1 point on a share nine times in ten, but another choice of orbitals often changes a share by 10 to 60% of itself, and typically moves a centre by 0.1 eV, or by 0.3 for an early metal's d and 0.7 for a metal's p."}, "notes": ["Our DFT code projects the states on free atoms' orbitals, made orthogonal by Löwdin's method, and our own script averages over energy, so counts and shares are approximate.", "A shell's centre is the mean energy of the middle 80% of its filled states, over all its element's atoms, and its marks are the means around their 10% and 90% points. Its count includes its share of the bonds, so a formally empty shell has one too.", "Energies are from the valence-band top, and states are counted down to −12 eV. A shell may have gaps between its marks, so its centre is a mean and needn't be a level. Weight in a distant band can pull a mark far out, and the centre too.", "The shares of the highest filled and the lowest empty state are means over any states that are degenerate with them. Those within 0.3 eV can differ, since a flatter band nearby can outweigh that state.", "The rest of the states lies in shells that aren't named, such as most elements' outer s, or in no orbital, as between the atoms. Most metals' empty p shells aren't projected on, so their neighbours' counts and shares take in part of that weight.", "The remaining notes are on the crystal's structure and ground state.", "In a crystal of molecules, the gap in r²SCAN+rVV10 was typically 35 to 45% narrower than by G₀W₀ in our tests."], "caution": "Some of these results are doubtful; see the notes after them.", "values": {"filled_shells": {"N 2p": {"electrons_per_atom": 4.0, "centre_eV": -5.78, "lower_mark_eV": -9.0, "upper_mark_eV": -2.1}, "H 1s": {"electrons_per_atom": 0.6, "centre_eV": -5.62, "lower_mark_eV": -10.1, "upper_mark_eV": -2.5}, "Pd 4d": {"electrons_per_atom": 8.7, "centre_eV": -1.18, "lower_mark_eV": -4.9, "upper_mark_eV": -0.1}, "C 2p": {"electrons_per_atom": 2.6, "centre_eV": -5.26, "lower_mark_eV": -8.3, "upper_mark_eV": -2.4}, "O 2p": {"electrons_per_atom": 4.7, "centre_eV": -3.34, "lower_mark_eV": -7.5, "upper_mark_eV": -0.6}}, "shares_within_0.3_eV_of_the_valence_band_top_percent": {"Pd 4d": 62, "O 2p": 20, "C 2p": 4, "N 2p": 4, "H 1s": 1, "the rest": 8}, "shares_within_0.3_eV_of_the_conduction_band_bottom_percent": {"Pd 4d": 48, "N 2p": 21, "O 2p": 16, "H 1s": 2, "C 2p": 2, "the rest": 10}, "shares_of_the_highest_filled_state_percent": {"Pd 4d": 67, "O 2p": 11, "N 2p": 5, "C 2p": 4, "H 1s": 1, "the rest": 11}, "shares_of_the_lowest_empty_state_percent": {"Pd 4d": 50, "N 2p": 21, "O 2p": 14, "H 1s": 2, "C 2p": 2, "the rest": 11}}, "structure": {"cell": {"a": 4.354, "b": 8.854, "c": 11.336, "alpha": 107.71, "beta": 90.71, "gamma": 95.78}, "sites": [["N", "2i", 0.0521, 0.3498, 0.3468], ["N", "2i", 0.0589, 0.3588, 0.0851], ["H", "2i", 0.0827, 0.6365, 0.9865], ["H", "2i", 0.0916, 0.6481, 0.5816], ["H", "2i", 0.1322, 0.876, 0.9527], ["H", "2i", 0.1364, 0.886, 0.7365], ["H", "2i", 0.11, 0.1794, 0.6682], ["H", "2i", 0.2133, 0.1361, 0.3501], ["H", "2i", 0.2205, 0.1486, 0.9766], ["H", "2i", 0.2599, 0.4122, 0.3844], ["H", "2i", 0.2669, 0.4224, 0.0813], ["H", "2i", 0.3308, 0.0358, 0.1385], ["H", "2i", 0.4485, 0.077, 0.6432], ["H", "2i", 0.4906, 0.2377, 0.1899], ["Pd", "2i", 0.1416, 0.529, 0.7558], ["C", "2i", 0.0929, 0.181, 0.2847], ["C", "2i", 0.0985, 0.1892, 0.0625], ["C", "2i", 0.2722, 0.1585, 0.1681], ["C", "2i", 0.3633, 0.1934, 0.6731], ["C", "2i", 0.4714, 0.283, 0.8063], ["C", "2i", 0.4711, 0.2877, 0.5864], ["O", "2i", 0.3512, 0.7665, 0.4961], ["O", "2i", 0.3453, 0.7716, 0.1376], ["O", "2i", 0.3649, 0.4177, 0.8578], ["O", "2i", 0.3693, 0.4246, 0.6027]], "relaxed_in": "r²SCAN+rVV10", "starting_structure": "a measured one from the Crystallography Open Database"}, "ground_state": {"method": "r²SCAN+rVV10", "program": "our DFT code", "energy_above_hull_meV_per_atom": 128, "magnetic_order": "none"}, "notes_on_the_results": {"notes": ["What a shell has below the lowest energy that is counted, as in the 2s bands of N, O and F, is left out, so its count can be short. That limit may run through a band here, so the marks and centres of H 1s may depend on it."]}, "run_times": {"this_property": ["Our DFT code, r²SCAN+rVV10 single point with density of states (50 atoms, 54 k-points, 546-point k-mesh for the density of states): 1.9 min on 16 vCPUs (AMD EPYC)."]}}